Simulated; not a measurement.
{"formula": "TiPdCuAl", "space_group": "F-43m", "property": "Bader charges", "method": {"name": "r²SCAN, with Bader's analysis of the density", "program": "our DFT code", "known_error": "In our tests on over 100 crystals, our DFT code's and VASP's mean charges of an element differed by 0.01 e in the median, and by about 0.3 e at most, in perchlorates, where our DFT code's match a calculation with all the electrons."}, "notes": ["A Bader charge is not an oxidation state: in a salt it's usually smaller, and in an alloy it also counts how the atoms share the space.", "Our own script averages the atoms' charges, and gives any maximum of the density on a bond between two like atoms of a non-metal or metalloid to those atoms.", "Electrons between the atoms, as in an electride, count as an atom's unless the density has a maximum there."], "values": {"mean_charges_e": {"Ti": 1.44, "Pd": -1.97, "Cu": -0.85, "Al": 1.38}, "mean_basin_volumes_Å3": {"Ti": 9.9, "Pd": 22.5, "Cu": 15.8, "Al": 8.7}}, "structure": {"cell": {"a": 6.106}, "sites": [["Ti", "4a", 0, 0, 0], ["Pd", "4c", 0.25, 0.25, 0.25], ["Cu", "4d", 0.75, 0.75, 0.75], ["Al", "4b", 0.5, 0.5, 0.5]], "relaxed_in": "r²SCAN", "starting_structure": "a calculated one from the Alexandria database"}, "ground_state": {"method": "r²SCAN", "program": "our DFT code", "energy_above_hull_meV_per_atom": 0, "magnetic_order": "none"}, "run_times": {"this_property": ["Our DFT code, r²SCAN single point with Bader charges (4 atoms, 16×16×16 k-mesh): 19 s on 4 vCPUs (AMD EPYC)."]}}